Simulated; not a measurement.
{"formula": "Rb2SrCaBr6", "space_group": "P2_1/c", "property": "effective masses", "method": {"name": "r²SCAN+rVV10 without spin–orbit coupling or phonons, as the bare bands' conductivity masses, averaged over each edge's carriers at 300 K", "program": "The DFT code and BoltzTraP2 26.3.1", "known_error": "We have no test on bands as narrow as its holes', whose masses depend strongly on the functional, and whose real carriers often hop as small polarons, while in our tests the electrons' masses of 12 semiconductors were 8% off HSE06's."}, "notes": ["A carrier's mass is the harmonic mean over directions.", "The distance to the next band is the least at one k-point, among the states within 0.1 eV of the edge.", "The remaining notes are on the crystal's structure and ground state.", "The gap of a halide in r²SCAN+rVV10 is typically 25 to 35% too narrow, by our tests."], "caution": "Some of these results are doubtful; see the notes after them.", "structure": {"cell": {"a": 7.709, "b": 8.237, "c": 13.634, "beta": 124.21}, "sites": [["Rb", "4e", 0.279, 0.0791, 0.751], ["Sr", "2a", 0, 0, 0], ["Ca", "2d", 0.5, 0, 0.5], ["Br", "4e", 0.1565, 0.0234, 0.2565], ["Br", "4e", 0.2436, 0.689, 0.0495], ["Br", "4e", 0.369, 0.2012, 0.0507]], "relaxed_in": "r²SCAN+rVV10", "starting_structure": "a calculated one from the Alexandria database"}, "values": {"electron_mass_mₑ": 0.36, "electron_masses_by_direction_mₑ": {"along b": 0.35, "across that direction": 0.37}, "electron_density_of_states_mass_mₑ": 0.35, "effective_density_of_conduction_states_at_300_K_per_cm3": 5.3e+18, "conduction_bottom_at": "Γ", "distance_to_the_next_conduction_band_eV": 0.53, "hole_mass_mₑ": 9.2, "hole_masses_by_direction_mₑ": {"at 2° from a": 6.2, "at 2° from the normal to the ab plane": 11, "along b": 14}, "hole_density_of_states_mass_mₑ": 9.2, "effective_density_of_valence_states_at_300_K_per_cm3": 7e+20, "valence_top_at": "Γ", "distance_to_the_next_valence_band_eV": 0.0}, "ground_state": {"method": "r²SCAN+rVV10", "program": "dft", "energy_above_hull_meV_per_atom": 19, "magnetic_order": "none"}, "notes_on_the_results": {"notes": ["A check of the slopes at some points suggests that the interpolation makes the holes about 8% too heavy."]}, "run_times": {"this_property": ["r²SCAN+rVV10 single point with band energies, 6 runs (20 atoms, 18 k-points): from 22 s (bands at 25 k-points) to 99 s (bands at 320 k-points) on 16 vCPUs (Intel Xeon), summing to 5.0 min.", "BoltzTraP2, band interpolation and Boltzmann transport (20 atoms, 17 bands, 539 irreducible k-points): 11 s on 4 vCPUs (AMD EPYC).", "Together these used 81 vCPU-minutes."]}}